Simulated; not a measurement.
{"material": "amorphous Ge₇Se₉₃", "family": "selector and phase-change alloys", "design": {"base": "Se", "second": "Ge", "second_percent": 7, "third": null, "third_percent": 0, "fourth": null, "fourth_percent": 0}, "nominal_atomic_percent": {"Ge": 7.0, "Se": 93.0}, "method": "One cell of this glass, which learned potentials quenched from the melt and DFT then relaxed. One cell's values scatter about the glass's. The melts were cooled under a load, which was chosen to bring six trial glasses near their measured densities. So fast a quench leaves more disorder than a real glass has, and the composition may really crystallise or unmix. VASP then calculated the cells in r²SCAN+rVV10 at one k-point, without spin. A cell counts as relaxed if no force is over 0.15 eV/Å. A learned potential proposes how the ions follow a strain or a field, and directions in which it slides are pinned. That can leave one cell's modulus a fifth too high. The moduli are Voigt's averages, an upper bound. Neighbours are counted within 0.4 Å of the sum of their covalent radii but not across four-membered rings, and their means are over the atoms. The mean bond length averages each kind of bond's median. The formation energy is from the elements' crystals and molecules, whose runs had their own cutoff and k-meshes, with no correction. The electrons' responses are plain r²SCAN's. The spectrum is of independent electrons on a finer mesh, with the empty bands raised by HSE06's shift. Tauc's line is fitted where α is 100,000 to 400,000 per cm. The index is at 1550 nm, from that spectrum alone. The index leaves out the defects' absorption, below the Tauc gap or under 0.25 eV in r²SCAN. A nearly gapless cell's index can be a fifth from the others'.", "check_against_measurements": {"summary": "Against measurements on chalcogenide films and glasses, this method's mean error, and its root-mean-square error in a change, were: density 3% low and 4% (32 cases, and 1 with no value); Young's modulus 14% low and 20% (32 cases); index 7% high and 11% (18 cases); dielectric constant κ 4% high and 24% (8 cases, and 2 with no value); Tauc gap 22% low and 29% (27 cases). Over amorphous materials of all sorts, they were 1% high and 2% for 50 bond lengths, and 1% high and 13% for 53 coordination numbers. Between like materials the Tauc gap did no better than predicting no change. There were too few cases to judge dielectric constant κ. No formation energy or thermal conductivity was compared.", "properties": {"density": {"bar": "met", "least_change_taken_as_resolved": "10%"}, "Young's modulus": {"bar": "missed, with an error in a change of 20%, against a bar of 13% and 44% for predicting no change", "least_change_taken_as_resolved": "22%"}, "refractive index": {"bar": "missed, with an error in a change of 11%, against a bar of 3.5% and 22% for predicting no change", "least_change_taken_as_resolved": "13%"}, "mean bond length": {"bar": "missed, with an error in a change of 2.7% among films, against a bar of 2% and 22% for predicting no change", "least_change_taken_as_resolved": "4%"}, "mean coordination number": {"bar": "missed, with an error in a change of 13% (15% among films), against a bar of 10% and 69% for predicting no change", "least_change_taken_as_resolved": "17%"}}, "failed": {"Tauc gap, between like materials": "an error in a change of 29%, against a bar of 9% and 24% for predicting no change"}}, "atoms_in_the_cell": {"Ge": 7, "Se": 93}, "density_g_per_cm3": 4.173, "youngs_modulus_gpa": 11.387, "mean_coordination": 2.14, "mean_bond_length_angstrom": 2.365, "formation_energy_ev_per_atom": 0.034, "static_dielectric_constant": 8.091, "refractive_index": 2.577, "tauc_gap_ev": 1.535, "bulk_modulus_gpa": 10.1, "shear_modulus_gpa": 4.339, "electronic_dielectric_constant": 6.712, "hse06_gap_between_levels_at_gamma_ev": 2.025, "failures": [], "structure_from_the_learned_potential": {"cubic_cell_side_angstrom": 14.547, "positions_angstrom": {"Ge": [[5.815, 1.713, 4.788], [10.502, 8.595, 14.43], [7.416, 12.254, 13.867], [9.518, 0.387, 14.425], [10.484, 5.866, 9.218], [7.261, 4.072, 2.748], [8.362, 7.563, 2.42]], "Se": [[11.389, 3.642, 5.094], [2.118, 2.099, 1.933], [14.448, 14.166, 4.478], [13.031, 3.415, 12.124], [6.448, 6.193, 2.085], [12.693, 0.184, 12.497], [2.124, 3.932, 0.413], [4.948, 8.382, 4.994], [8.05, 8.87, 4.374], [5.304, 11.159, 1.786], [1.175, 7.806, 12.618], [1.835, 13.702, 9.867], [13.71, 6.206, 0.866], [5.797, 2.939, 12.018], [3.06, 10.434, 1.674], [8.495, 13.905, 12.557], [7.323, 7.338, 11.178], [3.306, 0.556, 8.498], [4.705, 2.975, 6.502], [7.414, 0.236, 7.746], [8.13, 2.062, 5.254], [8.324, 9.397, 11.557], [13.838, 6.58, 6.899], [8.214, 8.921, 0.476], [9.587, 6.363, 7.085], [5.436, 2.584, 2.587], [12.063, 2.629, 10.114], [11.817, 1.779, 6.425], [11.126, 7.973, 10.172], [8.688, 11.83, 1.325], [1.854, 13.659, 5.523], [12.951, 6.9, 13.323], [10.122, 11.435, 9.635], [8.645, 14.139, 1.938], [10.561, 9.515, 8.37], [5.442, 13.913, 4.67], [6.881, 2.139, 8.918], [13.518, 10.528, 14.316], [13.972, 6.786, 4.511], [11.979, 12.862, 9.375], [4.279, 8.66, 10.409], [3.406, 5.369, 3.84], [9.945, 10.311, 4.141], [4.143, 11.208, 7.336], [4.956, 5.081, 12.573], [8.97, 4.622, 10.636], [2.739, 7.453, 4.615], [3.382, 7.98, 13.409], [11.382, 10.461, 13.284], [2.149, 13.813, 14.113], [7.826, 4.378, 5.009], [9.524, 11.666, 6.092], [10.464, 6.457, 2.521], [5.157, 1.522, 13.763], [14.105, 12.286, 2.944], [11.585, 8.474, 2.044], [1.522, 2.044, 8.184], [6.48, 10.711, 12.323], [8.972, 2.704, 14.174], [6.533, 13.241, 9.402], [13.217, 12.694, 11.355], [9.161, 2.454, 9.796], [2.051, 4.061, 11.366], [0.929, 7.921, 7.776], [14.334, 4.029, 0.268], [0.331, 10.47, 4.093], [10.986, 0.292, 4.72], [4.646, 8.151, 8.001], [12.377, 4.46, 8.706], [6.764, 6.379, 13.34], [9.366, 3.332, 1.851], [4.503, 10.67, 5.094], [2.765, 3.683, 5.397], [0.698, 0.681, 0.756], [11.821, 14.33, 0.081], [6.362, 11.254, 8.285], [5.328, 12.95, 0.211], [10.62, 6.493, 13.349], [14.434, 10.111, 7.744], [3.228, 12.239, 10.971], [11.544, 12.797, 5.666], [0.466, 10.056, 12.544], [3.173, 8.155, 1.207], [0.16, 4.688, 3.802], [2.453, 10.059, 10.169], [2.113, 4.154, 8.939], [5.881, 6.19, 8.06], [3.364, 13.963, 3.64], [0.577, 2.367, 11.852], [3.279, 0.564, 12.55], [7.813, 7.638, 7.896], [13.25, 9.933, 5.781], [12.737, 3.509, 3.206]]}}, "structure_relaxed_by_dft": {"cubic_cell_side_angstrom": 14.619, "positions_angstrom": {"Ge": [[5.999, 1.795, 4.393], [10.713, 8.557, 0.043], [7.464, 12.355, 13.783], [9.533, 0.459, 14.326], [10.445, 5.864, 9.382], [7.538, 4.291, 2.565], [8.371, 7.971, 2.629]], "Se": [[11.538, 3.37, 5.737], [2.286, 1.99, 1.92], [14.567, 14.125, 4.54], [13.143, 3.392, 12.378], [6.529, 6.45, 2.482], [12.846, 0.141, 12.508], [2.204, 3.899, 0.501], [4.686, 8.327, 5.214], [7.42, 9.48, 4.252], [5.455, 11.344, 1.747], [1.308, 7.851, 12.908], [2.05, 13.674, 9.682], [13.836, 6.115, 1.058], [5.73, 3.077, 11.868], [3.188, 10.675, 1.804], [8.578, 13.977, 12.44], [7.357, 7.277, 11.388], [3.576, 0.483, 8.395], [4.918, 3.085, 6.099], [7.47, 0.251, 7.631], [8.352, 1.917, 4.882], [8.356, 9.366, 11.659], [14.044, 6.521, 7.177], [8.399, 8.939, 0.455], [9.638, 6.379, 7.201], [5.726, 2.788, 2.221], [12.041, 2.665, 10.398], [12.321, 1.381, 6.68], [11.094, 7.962, 10.393], [8.811, 11.97, 1.112], [1.968, 13.592, 5.445], [13.211, 6.884, 13.553], [10.101, 11.412, 9.731], [8.637, 14.27, 1.749], [10.518, 9.432, 8.558], [5.523, 14.069, 4.272], [6.971, 2.25, 8.644], [13.66, 10.612, 14.526], [13.906, 6.677, 4.784], [12.031, 12.766, 9.47], [4.419, 8.625, 10.649], [3.144, 5.487, 3.627], [8.375, 11.614, 4.282], [4.117, 11.324, 7.413], [4.895, 5.126, 12.755], [8.853, 4.61, 10.68], [2.516, 7.356, 4.879], [3.473, 8.015, 13.783], [11.581, 10.381, 13.418], [2.228, 13.886, 13.998], [8.235, 4.261, 4.824], [9.407, 11.869, 6.4], [10.448, 6.913, 3.124], [5.302, 1.467, 13.482], [14.13, 12.289, 2.967], [11.781, 8.623, 2.19], [1.683, 1.822, 7.967], [6.511, 10.736, 12.358], [8.861, 2.727, 13.971], [6.566, 13.374, 9.336], [13.273, 12.676, 11.448], [9.165, 2.484, 9.737], [2.011, 4.102, 11.105], [0.978, 8.111, 7.803], [14.466, 3.933, 0.488], [0.288, 10.416, 4.028], [11.307, 0.089, 4.927], [4.654, 8.132, 8.231], [12.423, 4.533, 9.048], [6.729, 6.333, 13.552], [9.541, 3.794, 1.328], [4.248, 10.655, 5.201], [2.877, 3.642, 5.093], [0.828, 0.637, 0.661], [11.834, 14.498, 14.611], [6.382, 11.361, 8.257], [5.37, 13.049, 0.074], [10.881, 6.454, 13.581], [14.274, 10.118, 7.706], [3.252, 12.221, 11.027], [11.562, 12.514, 5.653], [0.62, 10.124, 12.846], [3.159, 8.355, 1.466], [14.561, 4.573, 3.986], [2.539, 9.991, 10.4], [1.977, 4.001, 8.699], [5.838, 6.16, 8.046], [3.334, 14.013, 3.49], [0.647, 2.446, 11.928], [3.327, 0.543, 12.377], [7.795, 7.615, 7.936], [13.266, 9.747, 5.661], [12.48, 3.486, 3.615]]}}, "run_times": ["melt and quench on a learned NEP in LAMMPS, and an anneal on PET-MAD-S 1.6, 6 runs (100 atoms): 936 to 1,429 s each on 4 vCPUs (AMD EPYC).", "r²SCAN+rVV10 relaxation in VASP, 6 runs (100 atoms): 506 to 984 s each on 16 vCPUs (AMD EPYC, Intel Xeon).", "r²SCAN response to a field in VASP, 4 runs (100 atoms): 1,114 to 1,847 s each on 16 vCPUs (AMD EPYC, Intel Xeon).", "r²SCAN+rVV10 force constants in VASP, 4 runs (100 atoms): 603 to 764 s each on 16 vCPUs (AMD EPYC).", "r²SCAN+rVV10 elastic constants in VASP, 6 runs (100 atoms): 727 to 1,320 s each on 16 vCPUs (AMD EPYC, Intel Xeon).", "HSE06 levels in VASP, 4 runs (100 atoms): 178 to 355 s each on 16 vCPUs (AMD EPYC).", "r²SCAN optical spectrum in VASP, 4 runs (100 atoms): 421 to 808 s each on 16 vCPUs (AMD EPYC)."]}